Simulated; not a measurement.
{"formula": "KCuO", "space_group": "I4/mmm", "property": "dielectric response", "method": {"name": "r²SCAN perturbation theory, at 0 K", "program": "dft", "known_error": "In our tests against measurements, in r²SCAN, electronic permittivities under 5, in transition metals' compounds, were typically 10% off (4 crystals), and static ones under 20 were 4% off (85, mostly measured at room temperature)."}, "notes": ["Our six compounds of Cu had electronic permittivities 15 to 38% too high.", "The indices and the reflectance, at normal incidence, hold well below the gap and above the vibrations, and the polarisability is by Clausius and Mossotti's relation. A single permittivity is a mean over directions, and the single index and the reflectance follow from the mean electronic permittivity. The principal indices are listed lowest first, and the birefringence is their spread.", "Tensors have x along a and y in the plane of a and b, and a Born tensor is that of the atom at its site's listed position, with a row for each direction of the field.", "The listed frequencies are harmonic, at Γ and transverse, with each degenerate set given once. Stability away from Γ wasn't calculated.", "The remaining notes are on the crystal's structure and ground state.", "r²SCAN puts Cu's and Ag's filled d levels too high, so such a compound's gap is typically 0.8 to 1.5 eV too narrow, and can close."], "values": {"static_permittivity": 6.23, "electronic_permittivity": 3.68, "ionic_permittivity": 2.56, "refractive_index": 1.92, "principal_refractive_indices": [1.776, 1.984, 1.984], "birefringence": 0.208, "reflectance_below_the_gap": 0.099, "electronic_polarisability_Å3_per_formula_unit": 6.6, "static_permittivity_tensor": [[6.69, 0, 0], [0, 6.69, 0], [0, 0, 5.32]], "electronic_permittivity_tensor": [[3.94, 0, 0], [0, 3.94, 0], [0, 0, 3.15]], "born_charges_e": [{"site": "K", "mean": 1.21, "tensor": [[1.0, 0, 0], [0, 1.34, 0], [0, 0, 1.28]]}, {"site": "Cu", "mean": 0.22, "tensor": [[0.56, -0.93, 0], [-0.93, 0.56, 0], [0, 0, -0.47]]}, {"site": "O", "mean": -1.42, "tensor": [[-1.78, 0, 0], [0, -1.67, 0], [0, 0, -0.82]]}], "infrared_active_frequencies_cm-1": [113, 143, 144, 196, 287, 528, 606], "permittivity_that_each_adds": [0.7, 0.69, 0.57, 0.15, 0.15, 0.0, 0.29], "other_optical_frequencies_cm-1": [61, 79, 90, 98, 121, 132, 146, 149, 153, 154, 165, 172, 204, 249, 544, 561, 574, 608], "highest_polar_longitudinal_frequency_cm-1": 639}, "structure": {"cell": {"a": 9.246, "c": 5.487}, "sites": [["K", "8i", 0.3105, 0, 0], ["Cu", "8h", 0.3609, 0.3609, 0], ["O", "8j", 0.2218, 0.5, 0]], "relaxed_in": "r²SCAN", "starting_structure": "a measured one from the Crystallography Open Database"}, "ground_state": {"method": "r²SCAN", "program": "dft", "energy_above_hull_meV_per_atom": 0, "magnetic_order": "none"}, "notes_on_the_results": {"notes": ["Of the 2.56 that the ions add to the mean permittivity, 0.70 comes from the vibration at 113 cm⁻¹ (kinetic energy 82% K and 16% Cu), 0.69 from that at 143 cm⁻¹ (78% K and 21% Cu) and 0.57 from that at 144 cm⁻¹ (63% K and 37% Cu). The polar vibrations' mean frequency, weighted by what each adds and taken over inverse squares, is 144 cm⁻¹.", "The lowest optical vibration's kinetic energy is 59% Cu, 24% K and 16% O, and the highest one's 67% O and 33% Cu.", "The structure's symmetry forbids piezoelectricity."]}, "run_times": {"this_property": ["r²SCAN DFPT Γ-point phonons, permittivity and Born charges with their ground state (12 atoms, 81 k-points, further k-points of its own for the field's response): 32 s on 16 vCPUs (AMD EPYC)."]}}